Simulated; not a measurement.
{"guest": "Cu", "face": "ZrSi₂(021)", "about": "Cu in place of Zr, from the face inwards. That bears on whether it gathers at the face of a growing film of ZrSi2, or is buried in it. The face was cut from the crystal with a = 3.70, b = 14.79, c = 3.67 Å, with Si outermost.", "method": "Plane-wave PAW DFT in VASP 6.6.1, with its usual datasets at 450 eV. rev-vdW-DF2 made the structures, from the proposals of the learned potential PET-MAD. RPBE, BEEF-vdW and r²SCAN+rVV10 are single points on those, with all lengths scaled to each one's own lattice. The face is an ideal one, in a small cell with no other defect, and energies are electronic unless they say otherwise. The slab is Zr16Si32, 12.2 Å thick with its lowest 16 atoms held, in a cell of 0.61 nm² by 25.7 Å. Its k-mesh is 3×3 for structures and 4×5 shifted for energies, which are extrapolated from a Gaussian smearing of 0.2 eV, and have a dipole correction. The slab's runs have no spin, and each state was tested for a magnet from one start in rev-vdW-DF2. Against rev-vdW-DF2's, lengths are +0.7% in RPBE, +0.0% in BEEF-vdW, -0.2% in r²SCAN+rVV10. The guest is counted from solid Cu, and the atom that it replaces from solid Zr, which needn't be in equilibrium with this compound.", "search": "One Zr atom was replaced in each of 3 of its planes. At each site, PET-MAD relaxed 32 starts up to 1.5 Å off the site, and DFT the lowest one or two that stayed within 2.4 Å of it and left the other atoms on theirs. Any structure in which whole planes of the film had slid was set aside, even if lower, since these values are for the unfaulted film. The guest may be lower between the atoms, on top of the face, or where a neighbour has filled the site, none of which is sought here, and nor is any barrier.", "known_errors": ["Our check against measurements, mostly quoted ones, had only lone atoms in pure metals, with no halogen and only two on a lattice site. It added the interstitials' zero-point energies. For the deepest H's energy against the enthalpy of solution in the bulk, in 14 cases (H), rev-vdW-DF2 was off by a mean 0.11 eV (24% of their mean size), and by 21% in the changes between them, which met our mark. The first figure is 42% in RPBE, 52% in BEEF-vdW and 23% in r²SCAN+rVV10. For the face's state against the deepest, beside the enthalpy of segregation, in 15 cases (C, S, Si and H), rev-vdW-DF2 was off by a mean 0.29 eV (23% of their mean size), and by 56% in the changes between them, which missed our mark. The first figure is 25% in RPBE, 25% in BEEF-vdW and 30% in r²SCAN+rVV10. Those on a lattice site were off by 0.70 eV (50%) and 0.75 eV (79%), against measurements that we had marked beforehand as weak.", "In random samples, the differences between a case's states and tops moved by a mean 0.01 eV (1% of their mean size) and at most 0.10 eV, in 174 cases, with two more k-points each way in rev-vdW-DF2. Lone atoms' formation energies then moved by a mean 0.01 eV (1% of their mean size) and at most 0.14 eV, in 171 cases. The Bader charges' grid wasn't tested.", "Our DFT code, a second code with its own datasets, differed on the energies between states and tops by a mean 0.02 eV (1% of their mean size) and at most 0.14 eV, in 122 cases, and in r²SCAN+rVV10 by a mean 0.02 eV (1% of their mean size) and at most 0.15 eV, in 122 cases. It didn't repeat the formation energies.", "On lattice sites, a larger slab moved those differences in rev-vdW-DF2 by a mean 0.11 eV (13% of their mean size) and at most 0.53 eV, in 18 cases, and the formation energies by a mean 0.09 eV (5% of their mean size) and at most 0.59 eV, in 20 cases.", "Between the atoms, a larger slab moved those differences in rev-vdW-DF2 by a mean 0.08 eV (4% of their mean size) and at most 0.37 eV, in 9 cases, and the formation energies by a mean 0.05 eV (4% of their mean size) and at most 0.20 eV, in 9 cases.", "With three times the starts, on the same potential, 1 of 119 states and 1 of 15 tops were new or over 0.05 eV lower."], "sites": [{"site_under_the_outermost_atoms_Å": 1.1, "the_guest_lies": "in the site", "formation_energy_eV": {"rev-vdW-DF2": 3.05, "RPBE": 2.95, "BEEF-vdW": 3.01, "r²SCAN+rVV10": 3.33, "range": "0.38 eV, 12% of their mean size", "signs": "agree"}, "energy_over_that_at_4.6_Å_eV": {"rev-vdW-DF2": -0.83, "RPBE": -0.78, "BEEF-vdW": -0.91, "r²SCAN+rVV10": -0.83, "range": "0.13 eV, 16% of their mean size", "signs": "agree"}, "in_rev-vdW-DF2": {"move_off_the_site_Å": 0.48, "height_over_the_clean_face's_outermost_atoms_Å": -1.46, "nearest_neighbours_Å": {"Si": [2.43, 2.57, 2.58, 2.59, 2.65, 2.65, 2.67, 2.7]}, "bader_charge_e": -0.07, "largest_move_of_a_film_atom_Å": 0.6, "it_and_its_neighbours_Å": "Cu 0.00 0.00 -1.46; Si -0.79 -0.17 -3.75; Si -2.04 1.47 -1.96; Si -2.33 -0.54 -0.49; Si -1.25 -2.21 -1.98; Si 1.98 -0.97 0.02; Si 1.40 1.71 0.01; Si 2.15 -1.33 -2.30; Si 1.42 2.13 -2.29"}}, {"site_under_the_outermost_atoms_Å": 4.3, "the_guest_lies": "beside or over the vacancy, rather than in it", "formation_energy_eV": {"rev-vdW-DF2": 4.13, "RPBE": 3.98, "BEEF-vdW": 4.14, "r²SCAN+rVV10": 4.46, "range": "0.48 eV, 11% of their mean size", "signs": "agree"}, "energy_over_that_at_4.6_Å_eV": {"rev-vdW-DF2": 0.25, "RPBE": 0.24, "BEEF-vdW": 0.22, "r²SCAN+rVV10": 0.29, "range": "0.07 eV, 28% of their mean size", "signs": "agree"}, "in_rev-vdW-DF2": {"move_off_the_site_Å": 0.8, "height_over_the_clean_face's_outermost_atoms_Å": -4.19, "nearest_neighbours_Å": {"Si": [2.35, 2.37, 2.39, 2.71, 2.78, 2.85]}, "bader_charge_e": -0.12, "largest_move_of_a_film_atom_Å": 0.22, "it_and_its_neighbours_Å": "Cu 0.00 0.00 -4.19; Si -1.11 -1.73 -5.34; Si 0.84 -1.19 -2.32; Si -2.32 0.00 -3.62; Si 2.22 -0.73 -5.56; Si -0.60 0.41 -6.87; Si -0.03 2.28 -2.49"}}, {"site_under_the_outermost_atoms_Å": 4.6, "the_guest_lies": "beside or over the vacancy, rather than in it", "formation_energy_eV": {"rev-vdW-DF2": 3.88, "RPBE": 3.73, "BEEF-vdW": 3.92, "r²SCAN+rVV10": 4.17, "range": "0.44 eV, 11% of their mean size", "signs": "agree"}, "in_rev-vdW-DF2": {"move_off_the_site_Å": 0.98, "height_over_the_clean_face's_outermost_atoms_Å": -3.71, "nearest_neighbours_Å": {"Si": [2.36, 2.46, 2.48, 2.5, 2.51, 2.75]}, "bader_charge_e": -0.16, "largest_move_of_a_film_atom_Å": 0.46, "it_and_its_neighbours_Å": "Cu 0.00 0.00 -3.71; Si 0.73 0.13 -1.47; Si 1.16 2.17 -3.64; Si 1.95 -1.52 -3.66; Si -2.08 1.32 -3.30; Si -1.27 -2.12 -3.30; Si 2.22 0.47 -5.27"}}], "run_times": ["rev-vdW-DF2 single points on a crystal at several volumes in VASP, 3 runs (1 to 6 atoms): 289 to 877 s each on 16 vCPUs (AMD EPYC, Intel Xeon).", "RPBE single points on a crystal at several volumes in VASP, 3 runs (1 to 6 atoms): 24 to 248 s each on 16 vCPUs (AMD EPYC, Intel Xeon).", "BEEF-vdW single points on a crystal at several volumes in VASP, 3 runs (1 to 6 atoms): 333 to 932 s each on 16 vCPUs (AMD EPYC, Intel Xeon).", "r²SCAN+rVV10 single points on a crystal at several volumes in VASP, 3 runs (1 to 6 atoms): 81 to 2,069 s each on 16 vCPUs (AMD EPYC).", "a search with the learned potential PET-MAD, 4 runs (48 atoms): 31 to 46 s each on 16 vCPUs (AMD EPYC, Intel Xeon).", "rev-vdW-DF2 relaxation of a slab in VASP, with the learned potential PET-MAD choosing the steps, 7 runs (48 atoms): 374 to 2,997 s each on 16 vCPUs (AMD EPYC).", "rev-vdW-DF2 single point on a slab in VASP, with Bader's charges by critic2, 5 runs (48 atoms): 431 to 1,906 s each on 16 vCPUs (AMD EPYC, Intel Xeon).", "RPBE, BEEF-vdW and r²SCAN+rVV10 single points on a slab in VASP, 4 runs (48 atoms): 1,363 to 3,203 s each on 16 vCPUs (AMD EPYC, Intel Xeon).", "rev-vdW-DF2 test for spin in VASP, 4 runs (48 atoms): 939 to 5,022 s each on 16 vCPUs (AMD EPYC, Intel Xeon)."]}